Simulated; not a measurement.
{"formula": "C4H10CdN6OS2", "space_group": "P2/c", "property": "band gap", "method": {"name": "HSE06, without phonons or spin–orbit coupling, but for the values that name the coupling", "program": "dft", "known_error": "In our tests on crystals of molecules or rare-gas atoms, HSE06's gap was 2 to 4.6 eV narrower than our G₀W₀'s and 3.8 narrower than one measured band gap, though 0.3 above one edge of absorption."}, "notes": ["Coordinates of k are in the reciprocal axes of the conventional cell."], "structure": {"cell": {"a": 10.621, "b": 3.855, "c": 15.643, "beta": 123.03}, "sites": [["Cd", "2e", 0, 0.069, 0.25], ["C", "4g", 0.218, 0.2139, 1.001], ["C", "4g", 0.2297, 0.2258, 0.2957], ["O", "2f", 0.5, 0.7413, 0.25], ["N", "4g", 0.2336, 0.0665, 0.0824], ["N", "4g", 0.339, 0.2758, 0.9984], ["N", "4g", 0.3481, 0.3204, 0.3189], ["H", "4g", 0.1405, 0.002, 0.0819], ["H", "4g", 0.3353, -0.0219, 0.1419], ["H", "4g", 0.3271, 0.3989, 0.9374], ["H", "4g", 0.4442, 0.2435, 0.0616], ["H", "4g", 0.4513, 0.4111, 0.7735], ["S", "4g", 0.0411, 0.3338, 0.9003]], "relaxed_in": "r²SCAN+rVV10", "starting_structure": "a measured one from the Crystallography Open Database"}, "values": {"band_gap_eV": 4.88, "gap_type": "indirect", "valence_top_at": "zone-boundary point k = (0.5, 0, 0)", "conduction_bottom_at": "zone-boundary point k = (0, 0.5, 0)", "least_direct_gap_eV": 5.05, "least_direct_gap_at": "zone-boundary point k = (0, 0.5, 0)", "band_gap_with_spin_orbit_eV": 4.88}, "ground_state": {"method": "r²SCAN+rVV10", "program": "dft", "energy_above_hull_meV_per_atom": 152, "band_gap_eV": 4.03, "magnetic_order": "none"}, "notes_on_the_results": {"notes": ["Spin–orbit coupling doesn't change the gap in r²SCAN on this structure, and so is taken not to change HSE06's.", "The remaining notes are on the crystal's structure and ground state.", "Its volume ends 6% smaller than in the measured structure from which it began. The calculation leaves out thermal and zero-point expansion."]}, "run_times": {"this_property": ["HSE06 single point with band energies (48 atoms, 15 k-points, bands at 7 k-points): 29 s on 16 vCPUs (AMD EPYC).", "r²SCAN single point, 2 runs (48 atoms): 6 s (20 k-points) and 12 s (84 k-points) on 16 vCPUs (AMD EPYC).", "r²SCAN single point with band energies, 3 runs (48 atoms, 20 k-points): from 11 s (bands at 30 k-points) to 19 s (bands at 51 k-points) on 16 vCPUs (AMD EPYC), summing to 45 s.", "r²SCAN+SOC single point with band energies (48 atoms, 20 k-points, with a search for the band edges over many further k-points): 25 s on 16 vCPUs (AMD EPYC).", "Together these used 31 vCPU-minutes.", "Of these, the runs added for a study of the band edges with spin–orbit coupling (methods run: r²SCAN, r²SCAN+SOC) used 23 vCPU-minutes.", "A calculation may also rest on runs that weren't added for it."]}}